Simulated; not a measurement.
{"formula": "Co3NbO8", "space_group": "P1", "property": "refractive index and optical absorption", "method": {"name": "r²SCAN+U by independent particles, moved to HSE06's gap, without excitons, local fields, phonons or spin–orbit coupling", "program": "dft", "known_error": "We have no test on magnets, and in our tests on 54 other crystals with direct gaps over 1.2 eV, it missed the refractive index measured below the gap by 3% on average."}, "notes": ["In a magnet one shift for all transitions is crude, and those within an ion's own shell, which colour many such crystals, are missing.", "The onsets share the error of HSE06's gap. In our tests on 44 magnetic insulators of 3d metals, HSE06 missed the measured gap, mostly an edge of absorption, by 0.7 eV on average, and was usually too wide.", "Coordinates of k are in the reciprocal axes of the conventional cell.", "The remaining notes are on the crystal's structure and ground state.", "In our tests on oxides, the gap in r²SCAN with a U missed measured ones by 0.5 eV on average, and was about as often too wide as too narrow.", "r²SCAN+U can choose the wrong magnetic order, or give one to a crystal that really has none."], "values": {"refractive_index_at_long_wavelengths": 2.69, "electronic_permittivity": 7.26, "refractive_index_at_589_nm": 3.07, "refractive_index_at_589_nm_by_polarisation": {"at 16° from c": 2.87, "at 27° from b": 3.11, "at 58° from a": 3.23}, "birefringence_at_long_wavelengths": 0.23, "birefringence_at_589_nm": 0.362, "abbe_number": null, "onset_of_direct_absorption_at_1_per_μm_eV": 2.32, "onset_above_band_gap_eV": 0.06, "onset_of_direct_absorption_at_10_per_μm_eV": 2.64, "direct_absorption_at_589_nm_per_μm": 0, "efficiency_of_an_ideal_solar_cell_0.5_μm_thick_by_direct_absorption_percent": 15.6}, "structure": {"cell": {"a": 5.637, "b": 5.635, "c": 9.093, "alpha": 90.38, "beta": 89.98, "gamma": 120.25}, "sites": [["Co", "1a", 0, 0, 0], ["Co", "1a", -0.0007, 0.5043, 0.9988], ["Co", "1a", 0.1626, 0.3364, 0.4979], ["Co", "1a", 0.4941, 0.0007, 0.9998], ["Co", "1a", 0.6573, 0.8304, 0.5005], ["Co", "1a", 0.6573, 0.3355, 0.5002], ["Nb", "1a", 0.1593, 0.8422, 0.7169], ["Nb", "1a", 0.4997, 0.5103, 0.2168], ["O", "1a", 0.1619, 0.3338, 0.1143], ["O", "1a", 0.1612, 0.8297, 0.1038], ["O", "1a", 0.3173, 0.6877, 0.8854], ["O", "1a", 0.3197, 0.1327, 0.8848], ["O", "1a", 0.3401, 0.6439, 0.3811], ["O", "1a", 0.3456, 0.1996, 0.3853], ["O", "1a", 0.5005, 1.0084, 0.6128], ["O", "1a", 0.4859, 0.4981, 0.6038], ["O", "1a", 0.6652, 0.845, 0.1133], ["O", "1a", 0.6635, 0.327, 0.1129], ["O", "1a", 0.7916, 0.6429, 0.3854], ["O", "1a", 0.8314, 0.1685, 0.4009], ["O", "1a", 0.8346, 0.1729, 0.9006], ["O", "1a", 0.8659, 0.6791, 0.8817], ["O", "1a", 0.9887, 0.4963, 0.6118], ["O", "1a", 0.9916, 1.0068, 0.6158]], "relaxed_in": "r²SCAN+U (U = 2.3 eV on Co)", "starting_structure": "a calculated one from the Materials Project"}, "ground_state": {"method": "r²SCAN+U", "program": "dft", "energy_above_hull_meV_per_atom": 164, "magnetic_order": "ferrimagnetic"}, "notes_on_the_results": {"notes": ["Every transition is moved up by 0.94 eV, which makes the least direct gap 2.29 eV, as in HSE06. The band gap in HSE06 is 2.26 eV, and without a phonon or the flip of a spin nothing is absorbed between the two.", "The transition across r²SCAN+U's least direct gap, at the zone-boundary point k = (0, 0.5, −0.5), is weak: its Kane energy 2|p|²/m is 0.02 eV, as a mean over polarisations. The first transition at that point whose mean Kane energy is 1 eV or more lies 2.03 eV higher.", "Some polarisation reaches 1 per μm at 2.30 eV, and at 2.40 eV all of them do, a spread of 0.10 eV. The first polarisation lies at 51° from b and the last at 11° from c, 77° apart.", "Up to 9 eV, the mean ε₂, smoothed by 0.1 eV, has a peak of 7.7 at 5.6 eV.", "The mean index rises by 0.5036 from 656 to 486 nm, for an Abbe number of 4.1, which doesn't count, since the crystal absorbs at or near those wavelengths.", "Sunlight (AM1.5G) offers 9.6 mA/cm² above the band gap of 2.26 eV, of which a film 500 nm thick on a mirror, with no reflection at its front, absorbs 8.7. With only the radiative loss of a perfect absorber with that gap, a film's efficiency would be 15.6%.", "The remaining notes are on the crystal's structure and ground state.", "The crystal's structure is within 0.1 Å of space group Cc.", "Its opposed Co moments are equal, as in an antiferromagnet, and it counts as ferrimagnetic only because no symmetry relates their sites."]}, "run_times": {"this_property": ["HSE06 single point with band energies (24 atoms, 32 k-points, bands at 6 k-points, spin-polarised): 3.4 min on 16 vCPUs (Intel Xeon).", "r²SCAN+U single point with independent-particle optics (24 atoms, 168 k-points, 212 bands, k·p interpolation between the k-points, spin-polarised): 12 min on 16 vCPUs (Intel Xeon).", "r²SCAN+U single point with independent-particle optics (24 atoms, 168 k-points, 1 k-point for the optics, 70 empty bands, spin-polarised): 18 min on 16 vCPUs (Intel Xeon).", "Together these used 8.9 vCPU-hours."]}}